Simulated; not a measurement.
{"material": "amorphous TiO₂ on GaP", "family": "amorphous insulators on silicon, germanium and other cubic channels", "design": {"channel": "GaP", "host": "Ti", "guest": null, "share": 0.3, "nitrogen": 0}, "what": "one periodic stack of amorphous TiO₂ and GaP(001), with two interfaces", "formula": "Ga48Ti40O92P40", "method": "A stack is periodic, with two abrupt interfaces on GaP(001), and has no native oxide, interlayer, hydrogen or fixed charge. Both of the channel's faces end in Ga. The insulator has just enough extra anions to take the electrons of the faces' cut bonds. The insulator was melted and quenched between the faces by the learned potential PET-MAD, with every mass set to 25 u, under restraints that keep the channel whole, its back bonds free of anions, the anions apart and the film unpolarised. Then r²SCAN relaxed it for up to about eight steps at one k-point, with the channel's inner planes held, and lined up the two sides by the potentials at their atoms. The insulator's edges are medians over 6 cells of the glass alone, which PET-MAD quenched and r²SCAN relaxed. They are from PBE0 with 1/ε∞ of exact exchange, in one snapshot of PET-MAD's zero-point and 300 K vibrations. The channel's edges are HSE06's at r²SCAN's lattice, with the valence edge raised as spin–orbit coupling raises r²SCAN's. The code is our DFT code, but for the channel's lattice and spin–orbit shift and the glass's ε∞, which are VASP's.", "check_against_measurements": {"summary": "This method failed its check, against internal photoemission from one group on 12 channels and photoemission from seven groups on silicon. Between channels, a change in the insulator's conduction edge over the channel's valence edge was 0.68 eV off (root mean square), where 0.5 was allowed and predicting no change gives 0.70. A change of insulator was 0.69 eV off for electrons, against 0.64, and 0.87 for holes, against 0.92. Without silica, both were about twice as far off as predicting no change. Against internal photoemission, the conduction edges of insulators other than silica lay 0.5 eV too low on silicon, on average, and 0.5 eV too high on germanium. Barriers for holes were 0.7 eV too high on average, and Al₂O₃'s and HfO₂'s on silicon 0.9 to 2.3 eV too high. Nine of the alloy channels weren't compared, SiGe among them. The channel's gap, which the barrier for electrons subtracts, is unchecked, as are the density, the permittivity and the bonds.", "properties": {}}, "caveats": ["The potential feels no long-range field, and it sets where the ions near the interface end up, and so the interface's dipole. Melting eight pairs again in r²SCAN moved their mean barriers by up to 0.7 eV, and the standard errors leave that out.", "A stack has a gap if r²SCAN gives it over 0.3 eV at its one k-point. The others are averaged in, and the mean is unsound if they are the majority.", "By our own rule, a cell is partly crystallised if its cations' strongest Bragg peak is over half a perfect crystal's. Glassy ones have 0.15 to 0.4 of it, and some lie between.", "The hybrid's gaps of these glasses can miss those of real films by about 2 eV either way. Silica's is 9.9 eV against a measured 8.9 (Afanas'ev and Stesmans, 2000)."], "this_stack": {"electron_barrier_ev": 0.54, "hole_barrier_ev": 1.883, "r2scan_gap_at_one_k_point_ev": 2.042}, "mean_of_all_stacks": {"electron_barrier_ev": -0.018, "hole_barrier_ev": 2.441, "percent_with_a_gap": 100.0}, "partly_crystallised": false, "strongest_bragg_peak_of_the_cations": 0.219, "mean_atom_of_the_channel_faces": {"bonds_to_insulator_anions": 2.0, "bonds_to_insulator_cations": 0.0, "bonds_along_the_face": 0.0, "share_with_under_four_bonds": 0.062}, "largest_force_left_ev_angstrom": 0.056, "quench_ps": 14.7, "structure_from_learned_potential": {"lattice_angstrom": [[10.9, 0.0, 0.0], [0.0, 10.9, 0.0], [0.0, 0.0, 30.656]], "sites_fractional": [["Ga", 0.9845, 0.9848, 0.4469], ["Ga", 0.2692, 0.2717, 0.4452], ["Ga", 0.9743, 0.494, 0.4492], ["Ga", 0.2456, 0.7381, 0.4431], ["Ga", 0.4534, 0.9732, 0.4469], ["Ga", 0.7532, 0.2715, 0.4427], ["Ga", 0.5083, 0.4725, 0.4427], ["Ga", 0.7696, 0.7719, 0.4422], ["P", 0.1207, 0.3816, 0.4057], ["P", 0.3631, 0.12, 0.3997], ["P", 0.1191, 0.8693, 0.4009], ["P", 0.382, 0.616, 0.4031], ["P", 0.6277, 0.3704, 0.3925], ["P", 0.8749, 0.1271, 0.4037], ["P", 0.6159, 0.8794, 0.4046], ["P", 0.8745, 0.6281, 0.3989], ["Ga", 0.0017, 0.2498, 0.3581], ["Ga", 0.242, 0.995, 0.3555], ["Ga", 0.9999, 0.7491, 0.3547], ["Ga", 0.2492, 0.5006, 0.3575], ["Ga", 0.4949, 0.2426, 0.3547], ["Ga", 0.7472, 0.0035, 0.358], ["Ga", 0.5007, 0.7472, 0.3574], ["Ga", 0.7513, 0.5032, 0.3539], ["P", 0.125, 0.125, 0.3111], ["P", 0.375, 0.375, 0.3111], ["P", 0.125, 0.625, 0.3111], ["P", 0.375, 0.875, 0.3111], ["P", 0.625, 0.125, 0.3111], ["P", 0.875, 0.375, 0.3111], ["P", 0.625, 0.625, 0.3111], ["P", 0.875, 0.875, 0.3111], ["Ga", 0.0, 0.0, 0.2667], ["Ga", 0.25, 0.25, 0.2667], ["Ga", 0.0, 0.5, 0.2667], ["Ga", 0.25, 0.75, 0.2667], ["Ga", 0.5, 0.0, 0.2667], ["Ga", 0.75, 0.25, 0.2667], ["Ga", 0.5, 0.5, 0.2667], ["Ga", 0.75, 0.75, 0.2667], ["P", 0.125, 0.375, 0.2222], ["P", 0.375, 0.125, 0.2222], ["P", 0.125, 0.875, 0.2222], ["P", 0.375, 0.625, 0.2222], ["P", 0.625, 0.375, 0.2222], ["P", 0.875, 0.125, 0.2222], ["P", 0.625, 0.875, 0.2222], ["P", 0.875, 0.625, 0.2222], ["Ga", 0.0, 0.25, 0.1778], ["Ga", 0.25, 0.0, 0.1778], ["Ga", 0.0, 0.75, 0.1778], ["Ga", 0.25, 0.5, 0.1778], ["Ga", 0.5, 0.25, 0.1778], ["Ga", 0.75, 0.0, 0.1778], ["Ga", 0.5, 0.75, 0.1778], ["Ga", 0.75, 0.5, 0.1778], ["P", 0.125, 0.125, 0.1333], ["P", 0.375, 0.375, 0.1333], ["P", 0.125, 0.625, 0.1333], ["P", 0.375, 0.875, 0.1333], ["P", 0.625, 0.125, 0.1333], ["P", 0.875, 0.375, 0.1333], ["P", 0.625, 0.625, 0.1333], ["P", 0.875, 0.875, 0.1333], ["Ga", 0.9994, 0.0056, 0.0901], ["Ga", 0.2462, 0.254, 0.0873], ["Ga", 0.0071, 0.4967, 0.0894], ["Ga", 0.2555, 0.7461, 0.0887], ["Ga", 0.5035, 0.9983, 0.0883], ["Ga", 0.7512, 0.2478, 0.0882], ["Ga", 0.5012, 0.4985, 0.0894], ["Ga", 0.7472, 0.754, 0.0895], ["P", 0.1273, 0.3851, 0.0389], ["P", 0.3777, 0.1269, 0.0461], ["P", 0.1267, 0.8766, 0.0483], ["P", 0.3883, 0.6283, 0.0431], ["P", 0.6245, 0.374, 0.0447], ["P", 0.885, 0.1333, 0.0436], ["P", 0.6333, 0.8818, 0.0415], ["P", 0.8797, 0.6247, 0.049], ["Ga", 0.9801, 0.2776, 0.9953], ["Ga", 0.2553, 0.9966, 0.0054], ["Ga", 0.9693, 0.7833, 0.0116], ["Ga", 0.2681, 0.5074, 0.9959], ["Ga", 0.4773, 0.2711, 0.0023], ["Ga", 0.7807, 0.9937, 0.9984], ["Ga", 0.5496, 0.7222, 0.0003], ["Ga", 0.7559, 0.5021, 0.0055], ["Ti", 0.0791, 0.6555, 0.5305], ["Ti", 0.022, 0.131, 0.7109], ["Ti", 0.8838, 0.4023, 0.9124], ["O", 0.6172, 0.3165, 0.7177], ["O", 0.5025, 0.2532, 0.5597], ["O", 0.0645, 0.7491, 0.7452], ["O", 0.2423, 0.3045, 0.8125], ["O", 0.2842, 0.9213, 0.6569], ["O", 0.2173, 0.6105, 0.832], ["O", 0.992, 0.4107, 0.7948], ["O", 0.5219, 0.2246, 0.9475], ["O", 0.7512, 0.5458, 0.5671], ["O", 0.8585, 0.9787, 0.5692], ["Ti", 0.1571, 0.0642, 0.6231], ["Ti", 0.5515, 0.7735, 0.6081], ["Ti", 0.8872, 0.7185, 0.8572], ["Ti", 0.4277, 0.3621, 0.913], ["O", 0.4019, 0.6883, 0.7883], ["O", 0.4411, 0.8091, 0.5639], ["O", 0.226, 0.6176, 0.9492], ["Ti", 0.1385, 0.3898, 0.7752], ["O", 0.5019, 0.2774, 0.8671], ["Ti", 0.8282, 0.4767, 0.7799], ["O", 0.9519, 0.0681, 0.7648], ["Ti", 0.3998, 0.5659, 0.8346], ["O", 0.8981, 0.8551, 0.8192], ["O", 0.8566, 0.8119, 0.6452], ["O", 0.4227, 0.3349, 0.4643], ["Ti", 0.4839, 0.3603, 0.7462], ["O", 0.302, 0.2485, 0.6245], ["O", 0.4987, 0.7199, 0.9417], ["O", 0.7621, 0.3086, 0.6471], ["O", 0.8769, 0.6007, 0.8192], ["O", 0.1363, 0.0416, 0.8737], ["Ti", 0.2477, 0.9408, 0.8466], ["Ti", 0.414, 0.8614, 0.6877], ["Ti", 0.9594, 0.8804, 0.7617], ["O", 0.836, 0.3989, 0.4692], ["O", 0.1565, 0.6323, 0.4768], ["O", 0.9092, 0.5405, 0.6361], ["O", 0.6682, 0.099, 0.7452], ["Ti", 0.4648, 0.2742, 0.6164], ["O", 0.1813, 0.0893, 0.9649], ["O", 0.734, 0.1041, 0.958], ["O", 0.4705, 0.2115, 0.7805], ["O", 0.4553, 0.4486, 0.7991], ["Ti", 0.8035, 0.1655, 0.7767], ["O", 0.1204, 0.5528, 0.5743], ["O", 0.1965, 0.5368, 0.7526], ["O", 0.5365, 0.6249, 0.8617], ["O", 0.3037, 0.8252, 0.8865], ["Ti", 0.3205, 0.8826, 0.5352], ["Ti", 0.8875, 0.3843, 0.675], ["O", 0.0839, 0.1637, 0.5818], ["O", 0.2487, 0.4865, 0.6543], ["O", 0.2356, 0.2408, 0.5022], ["O", 0.4267, 0.6954, 0.645], ["O", 0.0551, 0.3738, 0.6573], ["O", 0.3554, 0.3354, 0.7087], ["O", 0.1043, 0.689, 0.656], ["O", 0.072, 0.9187, 0.6261], ["O", 0.2897, 0.2379, 0.8962], ["Ti", 0.3708, 0.2206, 0.8341], ["O", 0.7701, 0.3241, 0.7934], ["O", 0.9312, 0.7357, 0.5611], ["O", 0.7769, 0.2868, 0.8964], ["O", 0.1867, 0.8547, 0.8039], ["O", 0.674, 0.681, 0.6447], ["O", 0.0365, 0.7008, 0.8883], ["Ti", 0.5199, 0.043, 0.773], ["Ti", 0.758, 0.5381, 0.5088], ["O", 0.8207, 0.8474, 0.7319], ["O", 0.5536, 0.1696, 0.6502], ["O", 0.5526, 0.8964, 0.6462], ["Ti", 0.5484, 0.6557, 0.7553], ["O", 0.6759, 0.6258, 0.9771], ["O", 0.6969, 0.7932, 0.5736], ["O", 0.3341, 0.4866, 0.887], ["O", 0.6784, 0.5792, 0.7738], ["O", 0.3323, 0.8679, 0.979], ["O", 0.8705, 0.2294, 0.7138], ["O", 0.6504, 0.2023, 0.483], ["O", 0.1827, 0.1359, 0.6779], ["O", 0.5785, 0.7838, 0.7181], ["O", 0.3713, 0.0483, 0.8259], ["O", 0.7592, 0.012, 0.6659], ["O", 0.9763, 0.1099, 0.6512], ["Ti", 0.6903, 0.1929, 0.6828], ["O", 0.5929, 0.9176, 0.8046], ["Ti", 0.4997, 0.213, 0.5033], ["O", 0.014, 0.2534, 0.9369], ["O", 0.8843, 0.8778, 0.9766], ["Ti", 0.1495, 0.1622, 0.9152], ["Ti", 0.2186, 0.3078, 0.6754], ["O", 0.1149, 0.276, 0.7306], ["Ti", 0.9, 0.9735, 0.6267], ["O", 0.345, 0.8549, 0.4724], ["Ti", 0.7227, 0.8487, 0.683], ["Ti", 0.8231, 0.8397, 0.5368], ["Ti", 0.1473, 0.5778, 0.8874], ["Ti", 0.4079, 0.538, 0.6634], ["O", 0.2887, 0.7681, 0.7173], ["O", 0.7398, 0.7837, 0.8783], ["O", 0.5629, 0.4644, 0.9245], ["O", 0.947, 0.5677, 0.5027], ["Ti", 0.336, 0.7569, 0.9376], ["O", 0.071, 0.0409, 0.4927], ["O", 0.187, 0.7912, 0.5396], ["O", 0.7977, 0.546, 0.9029], ["O", 0.6072, 0.4995, 0.4894], ["O", 0.2597, 0.0214, 0.5661], ["O", 0.8676, 0.4039, 0.9753], ["Ti", 0.8065, 0.6558, 0.6094], ["Ti", 0.6324, 0.6066, 0.9106], ["Ti", 0.6564, 0.1707, 0.9135], ["O", 0.4828, 0.5374, 0.7179], ["O", 0.8674, 0.8856, 0.4747], ["Ti", 0.1475, 0.8293, 0.6834], ["O", 0.449, 0.0512, 0.5005], ["O", 0.0424, 0.4545, 0.8911], ["Ti", 0.0905, 0.5396, 0.6322], ["O", 0.0593, 0.9531, 0.7119], ["O", 0.7392, 0.7059, 0.4963], ["O", 0.7823, 0.0791, 0.8253], ["O", 0.4916, 0.4372, 0.6289], ["O", 0.3633, 0.3795, 0.975], ["Ti", 0.7102, 0.9341, 0.846], ["O", 0.627, 0.0258, 0.8854], ["Ti", 0.1575, 0.1238, 0.5316], ["O", 0.8611, 0.4801, 0.7211], ["O", 0.4348, 0.9833, 0.7287], ["Ti", 0.2152, 0.6954, 0.7717]]}, "structure_after_r2scan": {"lattice_angstrom": [[10.9, 0.0, 0.0], [0.0, 10.9, 0.0], [0.0, 0.0, 30.656]], "sites_fractional": [["Ga", 0.984, 0.9785, 0.447], ["Ga", 0.2683, 0.2668, 0.4458], ["Ga", 0.9877, 0.5036, 0.4491], ["Ga", 0.2412, 0.7319, 0.4417], ["Ga", 0.4546, 0.9691, 0.4439], ["Ga", 0.7601, 0.2729, 0.4422], ["Ga", 0.5068, 0.4652, 0.4439], ["Ga", 0.7687, 0.7679, 0.4425], ["P", 0.1234, 0.3797, 0.405], ["P", 0.3624, 0.1186, 0.3989], ["P", 0.1186, 0.8676, 0.4], ["P", 0.3827, 0.6115, 0.4034], ["P", 0.628, 0.368, 0.3928], ["P", 0.878, 0.1251, 0.4039], ["P", 0.6176, 0.8761, 0.4037], ["P", 0.8758, 0.6277, 0.3986], ["Ga", 0.0027, 0.2496, 0.358], ["Ga", 0.2413, 0.9943, 0.355], ["Ga", 0.9987, 0.7484, 0.3541], ["Ga", 0.2494, 0.4987, 0.3572], ["Ga", 0.4945, 0.2421, 0.3546], ["Ga", 0.7482, 0.0029, 0.3579], ["Ga", 0.4997, 0.7453, 0.3573], ["Ga", 0.7509, 0.5026, 0.3543], ["P", 0.125, 0.125, 0.3111], ["P", 0.375, 0.375, 0.3111], ["P", 0.125, 0.625, 0.3111], ["P", 0.375, 0.875, 0.3111], ["P", 0.625, 0.125, 0.3111], ["P", 0.875, 0.375, 0.3111], ["P", 0.625, 0.625, 0.3111], ["P", 0.875, 0.875, 0.3111], ["Ga", 0.0, 0.0, 0.2667], ["Ga", 0.25, 0.25, 0.2667], ["Ga", 0.0, 0.5, 0.2667], ["Ga", 0.25, 0.75, 0.2667], ["Ga", 0.5, 0.0, 0.2667], ["Ga", 0.75, 0.25, 0.2667], ["Ga", 0.5, 0.5, 0.2667], ["Ga", 0.75, 0.75, 0.2667], ["P", 0.125, 0.375, 0.2222], ["P", 0.375, 0.125, 0.2222], ["P", 0.125, 0.875, 0.2222], ["P", 0.375, 0.625, 0.2222], ["P", 0.625, 0.375, 0.2222], ["P", 0.875, 0.125, 0.2222], ["P", 0.625, 0.875, 0.2222], ["P", 0.875, 0.625, 0.2222], ["Ga", 0.0, 0.25, 0.1778], ["Ga", 0.25, 0.0, 0.1778], ["Ga", 0.0, 0.75, 0.1778], ["Ga", 0.25, 0.5, 0.1778], ["Ga", 0.5, 0.25, 0.1778], ["Ga", 0.75, 0.0, 0.1778], ["Ga", 0.5, 0.75, 0.1778], ["Ga", 0.75, 0.5, 0.1778], ["P", 0.125, 0.125, 0.1333], ["P", 0.375, 0.375, 0.1333], ["P", 0.125, 0.625, 0.1333], ["P", 0.375, 0.875, 0.1333], ["P", 0.625, 0.125, 0.1333], ["P", 0.875, 0.375, 0.1333], ["P", 0.625, 0.625, 0.1333], ["P", 0.875, 0.875, 0.1333], ["Ga", 0.9985, 0.0054, 0.0899], ["Ga", 0.245, 0.254, 0.0871], ["Ga", 0.0052, 0.4977, 0.0891], ["Ga", 0.2544, 0.7467, 0.0887], ["Ga", 0.5021, 0.999, 0.0882], ["Ga", 0.7499, 0.2485, 0.0882], ["Ga", 0.4998, 0.4994, 0.0891], ["Ga", 0.7465, 0.7544, 0.0892], ["P", 0.1231, 0.3833, 0.0384], ["P", 0.3747, 0.1259, 0.0453], ["P", 0.124, 0.8753, 0.0478], ["P", 0.3848, 0.6276, 0.0423], ["P", 0.6223, 0.3741, 0.0442], ["P", 0.8822, 0.1325, 0.0432], ["P", 0.6301, 0.8804, 0.0408], ["P", 0.8775, 0.6249, 0.048], ["Ga", 0.9749, 0.2761, 0.9942], ["Ga", 0.251, 0.9955, 0.0046], ["Ga", 0.9668, 0.7831, 0.01], ["Ga", 0.2622, 0.5061, 0.9954], ["Ga", 0.4725, 0.2731, 0.0023], ["Ga", 0.7777, 0.992, 0.9984], ["Ga", 0.5444, 0.7213, 0.9992], ["Ga", 0.7528, 0.503, 0.0045], ["Ti", 0.0754, 0.6498, 0.5312], ["Ti", 0.0023, 0.1181, 0.7102], ["Ti", 0.8744, 0.399, 0.9115], ["O", 0.6006, 0.3015, 0.7184], ["O", 0.5037, 0.2346, 0.5597], ["O", 0.0641, 0.7369, 0.7383], ["O", 0.2366, 0.2955, 0.8106], ["O", 0.2837, 0.9097, 0.6538], ["O", 0.2079, 0.6044, 0.8303], ["O", 0.9862, 0.3986, 0.7944], ["O", 0.516, 0.2251, 0.9474], ["O", 0.7574, 0.5372, 0.5663], ["O", 0.8516, 0.9718, 0.571], ["Ti", 0.1835, 0.0422, 0.6206], ["Ti", 0.5478, 0.7586, 0.6061], ["Ti", 0.88, 0.7087, 0.8557], ["Ti", 0.416, 0.3574, 0.9123], ["O", 0.3909, 0.6788, 0.7855], ["O", 0.4514, 0.8, 0.5586], ["O", 0.2194, 0.6148, 0.9482], ["Ti", 0.1305, 0.3772, 0.7729], ["O", 0.4868, 0.2707, 0.8666], ["Ti", 0.8195, 0.4607, 0.7803], ["O", 0.9386, 0.0503, 0.765], ["Ti", 0.3908, 0.5623, 0.8337], ["O", 0.9169, 0.8285, 0.8166], ["O", 0.8552, 0.7971, 0.6453], ["O", 0.4223, 0.3261, 0.466], ["Ti", 0.4669, 0.3455, 0.7474], ["O", 0.3035, 0.2163, 0.6262], ["O", 0.4927, 0.719, 0.9404], ["O", 0.7541, 0.3022, 0.6496], ["O", 0.8604, 0.583, 0.8202], ["O", 0.123, 0.0321, 0.8728], ["Ti", 0.2297, 0.9277, 0.8452], ["Ti", 0.412, 0.851, 0.6874], ["Ti", 0.9563, 0.8648, 0.7594], ["O", 0.8418, 0.4032, 0.4666], ["O", 0.1405, 0.6274, 0.4723], ["O", 0.9085, 0.5304, 0.6366], ["O", 0.6586, 0.0864, 0.7477], ["Ti", 0.4655, 0.25, 0.6164], ["O", 0.171, 0.086, 0.9647], ["O", 0.7284, 0.1002, 0.9572], ["O", 0.4605, 0.2002, 0.7832], ["O", 0.4508, 0.4484, 0.797], ["Ti", 0.7944, 0.1485, 0.779], ["O", 0.1156, 0.5378, 0.5725], ["O", 0.1877, 0.5249, 0.7508], ["O", 0.5255, 0.6249, 0.8605], ["O", 0.2897, 0.8103, 0.8838], ["Ti", 0.3273, 0.8712, 0.5313], ["Ti", 0.8824, 0.3811, 0.6734], ["O", 0.0883, 0.1372, 0.584], ["O", 0.2457, 0.4633, 0.6513], ["O", 0.2164, 0.2387, 0.5012], ["O", 0.4214, 0.675, 0.638], ["O", 0.0492, 0.3595, 0.655], ["O", 0.3356, 0.3112, 0.7122], ["O", 0.1093, 0.6776, 0.6513], ["O", 0.0698, 0.9172, 0.6274], ["O", 0.2759, 0.2319, 0.8961], ["Ti", 0.3538, 0.2053, 0.8364], ["O", 0.7628, 0.3072, 0.7953], ["O", 0.939, 0.7356, 0.5602], ["O", 0.7659, 0.284, 0.8957], ["O", 0.1746, 0.8449, 0.8002], ["O", 0.6683, 0.6636, 0.6437], ["O", 0.0266, 0.6928, 0.8878], ["Ti", 0.5071, 0.0344, 0.773], ["Ti", 0.7604, 0.5319, 0.5077], ["O", 0.8135, 0.8247, 0.7329], ["O", 0.5562, 0.1499, 0.6501], ["O", 0.5433, 0.8799, 0.6444], ["Ti", 0.5355, 0.6329, 0.7526], ["O", 0.6689, 0.6234, 0.9756], ["O", 0.7005, 0.7791, 0.5742], ["O", 0.3242, 0.481, 0.8855], ["O", 0.6695, 0.5589, 0.7695], ["O", 0.3244, 0.8678, 0.9762], ["O", 0.8529, 0.2164, 0.7182], ["O", 0.6604, 0.2013, 0.483], ["O", 0.1599, 0.1201, 0.6745], ["O", 0.5648, 0.7644, 0.7166], ["O", 0.3522, 0.0351, 0.8258], ["O", 0.746, 0.9888, 0.6688], ["O", 0.938, 0.1076, 0.6541], ["Ti", 0.6857, 0.1846, 0.686], ["O", 0.5709, 0.9112, 0.8062], ["Ti", 0.5093, 0.206, 0.5024], ["O", 0.0028, 0.2464, 0.9357], ["O", 0.8796, 0.8766, 0.9755], ["Ti", 0.1355, 0.1534, 0.9145], ["Ti", 0.2077, 0.2868, 0.6746], ["O", 0.0993, 0.2624, 0.7288], ["Ti", 0.8952, 0.9654, 0.6286], ["O", 0.3456, 0.8502, 0.469], ["Ti", 0.7199, 0.8296, 0.6835], ["Ti", 0.8238, 0.8351, 0.5373], ["Ti", 0.1396, 0.572, 0.8864], ["Ti", 0.403, 0.5214, 0.6588], ["O", 0.2842, 0.7576, 0.7145], ["O", 0.7335, 0.7817, 0.8762], ["O", 0.5512, 0.4614, 0.9225], ["O", 0.9458, 0.5652, 0.5036], ["Ti", 0.3287, 0.753, 0.9364], ["O", 0.0748, 0.021, 0.4939], ["O", 0.1977, 0.7745, 0.5367], ["O", 0.7872, 0.5419, 0.9031], ["O", 0.6075, 0.4927, 0.4898], ["O", 0.2715, 0.0113, 0.5618], ["O", 0.863, 0.4029, 0.9742], ["Ti", 0.8025, 0.6477, 0.6093], ["Ti", 0.622, 0.6024, 0.91], ["Ti", 0.6473, 0.1681, 0.9142], ["O", 0.4664, 0.5182, 0.7147], ["O", 0.8649, 0.8821, 0.4749], ["Ti", 0.14, 0.8168, 0.6816], ["O", 0.4552, 0.0479, 0.497], ["O", 0.0347, 0.4484, 0.8907], ["Ti", 0.0888, 0.5248, 0.6304], ["O", 0.0446, 0.9417, 0.7092], ["O", 0.7385, 0.7003, 0.4963], ["O", 0.7722, 0.0573, 0.8287], ["O", 0.489, 0.4128, 0.6284], ["O", 0.3568, 0.3777, 0.9743], ["Ti", 0.6804, 0.9309, 0.8504], ["O", 0.5968, 0.023, 0.8884], ["Ti", 0.1565, 0.113, 0.5312], ["O", 0.8587, 0.467, 0.7217], ["O", 0.4273, 0.9754, 0.7266], ["Ti", 0.2096, 0.684, 0.7694]]}, "definitions": "The barrier for holes is the channel's valence edge less the insulator's, and that for electrons is the insulator's conduction edge less the channel's. By our own rule, the glass's valence edge passes over one filled level for every 20 anions, which in oxides usually puts it 0.2 to 0.7 eV under the highest, and with nitrogen can put it further. Its conduction edge passes over up to as many empty levels that are spread over fewer than ten atoms.", "run_times": ["r²SCAN and HSE06 on the channel's crystal in our DFT code (8 atoms): 15 s on 16 vCPUs (AMD EPYC).", "melt, quench and vibrations of the glass with PET-MAD, 6 runs (105 atoms): 1,273 to 3,228 s each on 4 vCPUs (AMD EPYC, Intel Xeon).", "r²SCAN relaxation of the glass in our DFT code, 6 runs (105 atoms): 143 to 1,404 s each on 16 vCPUs (AMD EPYC, Intel Xeon).", "levels of the glass in our DFT code, once with HSE06 and twice with dielectric-dependent PBE0, 6 runs (105 atoms): 282 to 732 s each on 16 vCPUs (AMD EPYC).", "melt and quench of the insulator on the channel with PET-MAD, 10 runs (220 atoms): 542 to 1,362 s each on 16 vCPUs (Intel Xeon).", "r²SCAN relaxation of the stack in our DFT code, 10 runs (220 atoms): 165 to 493 s each on 16 vCPUs (AMD EPYC, Intel Xeon)."]}